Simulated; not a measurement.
{"formula": "C10H12Cl2CuN4O2", "space_group": "P-1", "property": "pair of antisites", "of": {"defect": "N and O on each other's sites", "charge": 0}, "method": {"name": "r²SCAN+rVV10 supercell, relaxed in a fixed cell", "program": "dft", "known_error": "It wasn't checked against measurement; in our tests larger cells changed it by up to 0.52 eV, and may change it by more where the two atoms aren't neighbours or leave their sites."}, "notes": ["Two nearby atoms of unlike elements, from among N and O, were exchanged in an antiferromagnetic supercell of 124 atoms that repeats every 9.4 Å, and all atoms were relaxed in the fixed cell.", "Only the neutral defect was calculated, though in a crystal with a gap a charged one may cost less.", "An element's sites are numbered in the order in which the structure lists them.", "The remaining notes are on the crystal's structure and ground state.", "r²SCAN binds monovalent Cu in oxides too weakly against divalent Cu and the metal, by about 0.1 eV for each Cu atom in our test against measurement. So it makes Cu₂O unstable against CuO and Cu, though the real one is stable. r²SCAN binds monovalent Cu in halides too weakly against divalent Cu and the metal, by 0.3 to 0.5 eV for each Cu atom in our tests against measurement. So it makes the real CuCl, CuBr and CuI unstable, and halides with less Cu too stable.", "Without a U, the gap in r²SCAN+rVV10 of a compound with moments on an open d shell can be several times too narrow.", "r²SCAN+rVV10 can choose the wrong magnetic order, or give one to a crystal that really has none."], "caution": "Some of these results are doubtful; see the notes after them.", "structure": {"cell": {"a": 7.881, "b": 8.044, "c": 11.317, "alpha": 73.57, "beta": 74.69, "gamma": 72.18}, "sites": [["Cu", "2i", 0.171, 0.2886, 0.2651], ["C", "2i", 0.0847, 0.1605, 0.697], ["C", "2i", 0.1353, 0.2335, 0.7762], ["C", "2i", 0.2011, 0.3496, 0.5227], ["C", "2i", 0.2219, 0.3716, 0.7231], ["C", "2i", 0.2592, 0.4301, 0.5938], ["C", "2i", 0.2606, 0.5554, 0.0301], ["C", "2i", 0.3116, 0.5881, 0.2127], ["C", "2i", 0.3173, 0.7093, 0.9626], ["C", "2i", 0.3717, 0.7419, 0.1519], ["C", "2i", 0.3745, 0.8031, 0.0238], ["O", "2i", 0.0198, 0.1445, 0.3908], ["O", "2i", 0.3401, 0.8032, 0.5664], ["N", "2i", 0.1152, 0.219, 0.5729], ["N", "2i", 0.221, 0.4057, 0.3905], ["N", "2i", 0.2584, 0.495, 0.1526], ["N", "2i", 0.2978, 0.5323, 0.3414], ["H", "2i", 0.0395, 0.1538, 0.4724], ["H", "2i", 0.0162, 0.0529, 0.7341], ["H", "2i", 0.1134, 0.8282, 0.6042], ["H", "2i", 0.1064, 0.1837, 0.8771], ["H", "2i", 0.213, 0.4786, -0.0129], ["H", "2i", 0.2612, 0.4336, 0.7818], ["H", "2i", 0.3275, 0.5363, 0.5497], ["H", "2i", 0.3154, 0.7549, 0.8633], ["H", "2i", 0.366, 0.8743, 0.4809], ["H", "2i", 0.3964, 0.8489, 0.6139], ["H", "2i", 0.4084, 0.8129, 0.2061], ["H", "2i", 0.4191, 0.9225, -0.0283], ["Cl", "2i", 0.0938, 0.2157, 0.1105], ["Cl", "2i", 0.4528, 0.0521, 0.3006]], "relaxed_in": "r²SCAN+rVV10", "starting_structure": "a measured one from the Crystallography Open Database"}, "values": {"energy_to_exchange_two_nearby_atoms_eV": 2.78}, "ground_state": {"method": "r²SCAN+rVV10", "program": "dft", "energy_above_hull_meV_per_atom": 263, "magnetic_order": "antiferromagnetic", "kind_of_order_is_decided_in_this_method": false}, "notes_on_the_results": {"notes": ["Those differ slightly, which adds to the error of any difference between the runs, and can by itself fail a check.", "The cheapest pair is N1–O1 (2.64 Å), whose exchange takes 2.78 eV.", "The mean distance to the atoms that were nearest to each site goes from 1.33 to 1.34 Å with O on N1's site (2 C) and from 1.00 to 1.02 Å with N on O1's site (2 H). The distances that shorten by 0.4 Å or more, to under 3.6 Å, are 1 Cl–H from 3.18 to 2.58 Å, 1 C–Cl from 4.09 to 3.47 Å, 2 Cl–H from 3.55 to 3.08 Å, 1 H–N from 3.72 to 3.01 Å, 1 C–H from 3.89 to 3.44 Å and 1 H–N from 4.02 to 3.44 Å. One Cl atom moves by 0.7 Å.", "It has a net moment of 2.00 μB. The crystal's gap in r²SCAN+rVV10 is 1.25 eV, and the swap leaves 1.0 electrons in it, about 0.5 eV above the valence band.", "A learned potential (PET-OMat) gave DFT its first guesses, and found no other low minimum by pushing the atoms around this pair, leaving aside any in which it goes back. Also relaxed: N4–O1 (4.17 Å), 0.29 eV higher; N4–O1 (4.32 Å), 0.34 eV higher; N1–O2 (3.28 Å), 0.35 eV higher; N3–O1 (3.88 Å), 0.50 eV higher; N2–O1 (2.99 Å), 0.74 eV higher. Further pairs were relaxed only with that potential, which puts N4–O2 (3.43 Å), N4–O2 (3.92 Å), N3–O2 (4.72 Å) and N2–O2 (3.45 Å) higher, though it can misrank them. The relaxation kept any symmetry that the pair has, which may be all that stops its atoms from going back.", "The remaining notes are on the crystal's structure and ground state.", "Its volume ends 6% smaller than in the measured structure from which it began. The calculation leaves out thermal and zero-point expansion.", "The magnetic order is undecided, since the lowest states are too close to rank with confidence."]}, "run_times": {"this_property": ["The learned potential PET-OMat, relaxations of a supercell with an antisite pair (124 atoms, 10 defect positions): 5.4 min on 16 vCPUs (Intel Xeon).", "r²SCAN+rVV10 relaxation in a fixed cell, 6 runs (124 atoms, 8 k-points, spin-polarised): from 85 s (11 steps) to 2.2 min (13 steps) on 16 vCPUs, summing to 11 min.", "r²SCAN+rVV10 relaxation in a fixed cell, with its SCF unconverged (124 atoms, 8 k-points, spin-polarised): 11 min on 16 vCPUs (AMD EPYC).", "r²SCAN+rVV10 relaxation in a fixed cell (124 atoms, 8 k-points, spin-polarised, 32 steps): 71 min on 32 vCPUs (AMD EPYC).", "r²SCAN+rVV10 single point, 4 runs (spin-polarised): from 31 s (62 atoms, 16 k-points) to 65 s (124 atoms, 18 k-points) on 16 vCPUs, summing to 3.2 min.", "Together these used 46 vCPU-hours.", "Its runs, timed or not, include those on the perfect crystal."]}}